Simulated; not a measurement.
{"formula": "HfS3", "space_group": "P2_1/m", "property": "point defect", "of": {"defect": "Br on S's site", "site": ["S", "2e", 0.7377, 0.25, 0.4466]}, "method": {"name": "r²SCAN+rVV10 supercell at one k-point, searched from several starting structures in PBEsol, corrected for its size, and set against HSE06's band edges", "program": "VASP 6.6.1, with our DFT code for the band edges and the permittivity, and pydefect 0.10.1 for the correction", "known_error": "Twenty donors' levels were 0.15 eV from measured ones on average, but the seven deeper than 0.1 eV were 0.4 off and the worst 1.4; formation energies were 0.5 eV off for Schottky and Frenkel pairs, nearly all in halides, and a like calculation of neutral oxygen vacancies was 0.8 eV off."}, "notes": ["Br₂ is taken as no richer than at 1000 K and 1 bar, and all else is at 0 K.", "A DX centre isn't ruled out, since the search has missed that deep state of charge −1 in other such donors. Only the nearest neighbours are listed, so longer bonds may be left out.", "The remaining notes are on the crystal's structure and ground state.", "The gap in r²SCAN+rVV10 is typically 20 to 30% too narrow, by our tests."], "structure": {"cell": {"a": 5.104, "b": 3.596, "c": 8.987, "beta": 97.43}, "sites": [["Hf", "2e", 0.2149, 0.25, 0.3453], ["S", "2e", 0.0302, 0.25, 0.8277], ["S", "2e", 0.6233, 0.25, 0.8301], ["S", "2e", 0.7377, 0.25, 0.4466]], "relaxed_in": "r²SCAN+rVV10", "starting_structure": "a calculated one from the Materials Project"}, "values": {"host_band_gap_eV": 1.97, "stable_charges": [1, 0], "further_charges_may_be_stable": true, "transition_levels": [{"charges": "+1/0", "above_valence_band_eV": 1.87, "below_conduction_band_eV": 0.1, "kind": "shallow donor"}], "formation_energy_with_fermi_level_at_valence_band_top_eV": {"+1": 0.36, "0": 2.23}, "formation_energy_with_fermi_level_in_mid_gap_eV": 1.34, "growth_for_these_energies": {"favours_the_defect": "most", "chemical_potentials_from_elements_at_0_K_eV": {"Br": -1.08, "S": -0.15}, "in_equilibrium_with": ["Br₂ gas at 1000 K and 1 bar", "solid HfS₂ from the Materials Project"]}}, "ground_state": {"method": "r²SCAN+rVV10", "program": "our DFT code", "energy_above_hull_meV_per_atom": 0, "magnetic_order": "none"}, "notes_on_the_results": {"notes": ["Charges from +1 to −1 were calculated, in a supercell of 48 atoms whose images lie 9.7 Å apart. There, at one k-point, VASP relaxed ten defect structures with PBEsol, and then, with r²SCAN+rVV10, the best at each charge that the defect held. A relaxation stops, often at its first step in the second functional, once it is predicted to gain under 4 meV more in the first or 8 meV in the second, and that gain is counted. One that runs out of steps may have up to 50 meV left. The size correction (after Kumagai and Oba) uses a static permittivity of 5.8 to 14.6 by axis. Of three sites it is on the one that is lowest at a charge of +1, by 0.48 and 0.52 eV in PBEsol. Its other charges were started only there, and on another site its levels may differ.", "Aligned by the mean electrostatic potential, HSE06's valence-band top lies 0.34 eV below r²SCAN+rVV10's, and its conduction-band bottom 0.20 eV above r²SCAN+rVV10's, whose gap is 1.43 eV with the supercell's settings. These values leave out spin–orbit coupling, which hardly changes the ground state's gap. Unless it is said below, a deep level stays put while those edges move, so its depth changes by that edge's shift.", "The level (+1/0) is shallow: no deeper state of its electron was found by a search that began in PBEsol, and a hydrogen-like model with a calculated band mass of 0.67 free-electron masses binds it by roughly 0.1 eV.", "At a charge of +1, it has 4 Hf at 2.75 to 2.82 Å and 6 S at 3.28 to 3.35 Å, where S had 4 Hf at 2.58 to 2.71 Å and 6 S at 3.26 to 3.39 Å."]}, "run_times": {"this_property": ["Our DFT code, r²SCAN single point, 2 runs (8 atoms): 3 s (60 k-points) and 7 s (252 k-points) on 4 vCPUs (AMD EPYC).", "Our DFT code, r²SCAN single point with band energies, 4 runs (8 atoms): from 4 s (60 k-points, bands at 11 k-points) to 10 s (120 k-points, bands at 4 k-points) on 4 vCPUs, summing to 27 s.", "Our DFT code, HSE06 single point with band energies (8 atoms, 96 k-points, bands at 4 k-points): 96 s on 16 vCPUs (Intel Xeon).", "Our DFT code, r²SCAN DFPT Γ-point phonons, permittivity and Born charges with their ground state (8 atoms, 96 k-points, 640-point k-mesh for the field's response in a reduced basis): 3.9 min on 16 vCPUs (AMD EPYC).", "pydefect, finite-size charge corrections, 9 runs: 2 to 3 s each on 4 vCPUs (Intel Xeon), summing to 19 s.", "Its runs, timed or not, include those on the perfect crystal, and any on an element, but not those behind its hull of competing phases."]}}